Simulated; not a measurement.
{"material": "amorphous SiO₂/largely crystalline HfO₂ with an oxide layer of 75% Po and 25% La", "family": "dipole layers between amorphous silica and largely crystalline hafnia", "design": {"dopant": "La", "codopant": "Po", "share": 75}, "added_cations_1e14_per_cm2": {"La": 1.81, "Po": 5.44}, "method": "Learned potentials made this structure. NEP89 quenched the two films, and PET-MAD relaxed them, and then, with every mass set to 25 u, melted the middle of the stack at 5000 K, held it at 3200 K for 4.5 ps, cooled it to 1400 K in 9 ps and then to 100 K, and relaxed it. r²SCAN at 500 eV (PAW, Γ point, dipole correction) then relaxed it for up to 12 steps, towards 0.12 eV/Å. Atoms tagged 0 stayed where the potentials put them, and those tagged 2 moved as one body. The undoped stacks' and crystalline oxides' values were calculated beforehand in the DFT code, with the same PAW files. A threshold shift is the vacuum step of a blank, which is the same stack with a layer of HfO₂, less this stack's.", "check_against_measurements": "This method missed its check: for six elements, differences between mean shifts were 0.32 V off, where 0.25 was allowed and predicting no change gives 0.44. That supports a large change's direction, and not its size. The other quantities are unchecked. No measured shift was compared for Po.", "limits": "There is no silicon channel, gate metal or fixed charge, and the layer was put at the interface by hand. The potentials have no explicit long-range electrostatics. PET-MAD's energies favour large dipoles more than r²SCAN's do, so it probably exaggerates differences between layers. The slab's free faces can set its gap. The melt's height is fixed by an assumed volume for each oxide, which the added thickness mostly repeats.", "note": "This is one small glass. Its step scatters from glass to glass by 0.6 to 1.2 V, depending on the layer, so only the mean of many is a prediction. A state's shares are as the DFT code divides it among the atoms, and another division would give other shares.", "zero_of_the_shifts": "The blank only adds HfO₂ to HfO₂, which should shift nothing, yet its vacuum step lies 0.26 ± 0.05 V from that of the stack with no layer, for an unknown cause. So the zero of these shifts is unsure by about that much, and those from the blank were mostly more negative than the measured ones.", "threshold_shift_of_all_cells_V": {"mean": -0.697, "standard_error": 0.066, "cells": 127, "mean_from_the_stack_with_no_layer": -0.438}, "r2SCAN": {"vacuum_step_hafnia_less_silica_eV": -0.165, "slab_gap_eV": 3.406, "highest_filled_state_shares": {"Si": 0.0, "O": 0.95, "Hf": 0.05, "Po": 0.0, "La": 0.0}, "lowest_empty_state_shares": {"Si": 0.01, "O": 0.47, "Hf": 0.06, "Po": 0.41, "La": 0.05}, "threshold_shift_V": -1.075, "largest_force_left_eV_per_angstrom": 0.111, "dopants": {"La": {"effective_coordination_number": 6.03, "oxygen_bond_angstrom": 2.494, "share_of_its_oxygens_on_Si": 0.21, "share_of_its_oxygens_on_Hf": 0.79}, "Po": {"effective_coordination_number": 3.7, "oxygen_bond_angstrom": 2.079, "share_of_its_oxygens_on_Si": 0.48, "share_of_its_oxygens_on_Hf": 0.43}}, "Si_O_Si_bridges": 41, "oxygens_on_one_Si": 14, "O_O_bonds": 0}, "structure_from_the_learned_potentials": {"cell_angstrom": [10.5, 10.5, 30.0], "elements": "Si Si O O O O Si Si O Si Si Si O O Si O O O O O Si Si Si O Si Si O O Si Si O Si O O O O O Si Si O O O O O O O O O O O Si O Si O O O Si O O O Si O O O O O O O O Si Si O O O O O Hf Hf Hf O O O Hf O O O O O Hf O Hf O Hf O O O O Hf O O Hf O Hf Hf Hf O O Hf Hf O Hf O O O O O Hf O O O O O Hf Hf Hf O Hf O Hf O O O O O O Hf O O O O O Hf O Hf O O Po Po Po O La Po O O La O O O O Po O O O O Po O O", "tags": "11101110100010000010101010011111000100001110011001001010010111100110010111211111121212222121212112221222111211222212111221212112221111222222112111111111111111111111111", "positions_angstrom": [[5.542, 2.155, 11.415], [8.621, 0.676, 9.404], [1.977, 5.753, 9.8], [2.651, 1.291, 7.426], [5.183, 3.092, 12.677], [2.338, 9.738, 14.02], [3.28, 0.049, 10.364], [8.625, 1.405, 6.317], [4.8, 1.949, 18.642], [2.862, 2.906, 7.357], [1.826, 6.92, 8.71], [10.411, 3.842, 6.267], [7.691, 1.425, 16.003], [6.499, 3.457, 7.59], [7.624, 4.631, 7.634], [4.256, 3.054, 6.435], [7.015, 5.874, 6.81], [8.949, 10.359, 5.894], [4.265, 1.265, 10.825], [7.37, 8.236, 5.769], [2.144, 8.921, 12.662], [3.783, 0.12, 7.464], [2.154, 4.153, 10.045], [3.461, 9.398, 6.433], [6.954, 6.931, 11.647], [7.291, 8.768, 8.975], [8.755, 1.414, 7.96], [6.674, 1.179, 11.988], [9.867, 3.056, 11.2], [7.273, 4.308, 10.542], [1.692, 0.354, 10.181], [1.305, 6.657, 14.306], [2.096, 7.242, 5.564], [6.136, 8.044, 8.085], [7.091, 1.838, 5.831], [9.112, 9.74, 15.644], [9.135, 4.276, 7.18], [0.604, 6.722, 6.051], [6.324, 7.329, 6.621], [3.176, 3.6, 8.815], [2.054, 6.663, 15.738], [6.363, 5.482, 11.195], [6.264, 3.068, 10.281], [7.843, 4.937, 9.198], [9.776, 2.42, 5.685], [5.755, 7.545, 12.519], [9.701, 10.003, 9.81], [1.421, 3.504, 6.85], [3.222, 7.095, 7.886], [9.09, 1.793, 10.493], [3.409, 7.758, 6.408], [8.639, 8.682, 8.016], [5.891, 4.954, 15.979], [4.869, 7.239, 5.9], [1.307, 8.311, 9.423], [10.0, 7.893, 5.786], [8.78, 8.806, 6.367], [3.326, 9.38, 11.555], [7.026, 10.352, 9.223], [8.616, 4.076, 11.396], [10.46, 3.976, 14.046], [0.497, 3.262, 15.397], [0.643, 3.494, 10.238], [5.224, 0.85, 7.239], [3.758, 9.966, 8.925], [10.398, 2.958, 12.751], [2.95, 3.921, 11.413], [0.204, 5.249, 5.43], [0.657, 6.54, 7.668], [0.675, 9.552, 10.285], [5.748, 2.313, 6.718], [8.294, 6.679, 12.53], [6.378, 4.2, 18.788], [3.619, 2.976, 20.562], [7.951, 2.5, 24.564], [7.6, 9.49, 13.362], [7.052, 6.224, 18.826], [6.466, 2.197, 17.541], [0.038, 7.162, 19.553], [1.014, 5.874, 20.843], [9.762, 8.782, 20.206], [2.701, 6.004, 24.558], [5.615, 9.061, 17.842], [10.393, 2.503, 24.507], [4.435, 5.518, 16.352], [7.953, 5.998, 24.559], [2.694, 9.504, 24.562], [10.346, 7.755, 22.55], [9.098, 7.752, 24.137], [6.466, 2.518, 20.916], [6.511, 9.5, 23.037], [0.874, 2.792, 20.83], [9.098, 0.749, 24.139], [5.008, 7.13, 18.509], [7.624, 4.246, 22.748], [3.213, 3.86, 14.352], [6.627, 9.859, 20.986], [3.845, 0.751, 24.137], [5.097, 0.75, 22.552], [7.626, 0.747, 22.751], [3.3, 8.046, 20.526], [5.097, 7.749, 22.55], [3.845, 7.752, 24.134], [3.847, 4.252, 24.139], [7.098, 10.134, 15.224], [10.093, 7.45, 17.572], [9.22, 1.17, 20.131], [1.261, 6.004, 23.031], [5.234, 0.867, 20.261], [0.756, 2.402, 18.253], [6.511, 5.998, 23.036], [7.625, 7.751, 22.749], [5.097, 4.25, 22.554], [10.348, 0.751, 22.551], [1.911, 9.306, 20.964], [10.394, 6.004, 24.504], [2.225, 4.362, 20.153], [8.485, 2.772, 18.013], [3.704, 5.713, 20.569], [2.375, 7.755, 22.743], [2.376, 0.754, 22.746], [6.619, 8.513, 16.201], [6.51, 2.497, 23.037], [8.176, 9.857, 19.792], [1.258, 9.504, 23.032], [6.726, 0.36, 18.7], [3.251, 6.701, 17.409], [10.389, 9.504, 24.506], [1.262, 2.503, 23.034], [2.7, 2.504, 24.563], [2.57, 1.028, 16.257], [7.348, 8.264, 18.79], [2.444, 4.886, 18.236], [5.65, 3.359, 16.139], [5.136, 9.5, 24.505], [9.098, 4.248, 24.134], [5.142, 2.5, 24.511], [5.144, 6.004, 24.51], [7.946, 9.5, 24.57], [2.376, 4.253, 22.748], [2.103, 7.549, 18.962], [5.212, 4.235, 20.451], [10.348, 4.249, 22.549], [3.682, 10.197, 15.491], [5.42, 0.304, 16.519], [5.219, 10.253, 14.059], [4.117, 4.787, 12.898], [9.752, 1.778, 16.73], [0.247, 8.875, 16.346], [10.092, 10.422, 18.015], [8.896, 3.594, 20.412], [5.959, 9.706, 12.232], [8.99, 5.795, 19.431], [10.414, 7.481, 14.631], [2.86, 3.233, 16.485], [8.989, 4.622, 14.422], [2.216, 7.341, 13.111], [7.114, 5.68, 16.795], [6.276, 5.363, 14.418], [8.129, 6.464, 14.57], [0.918, 5.235, 13.654], [6.532, 5.81, 20.82], [7.352, 7.951, 10.398], [0.738, 9.136, 11.86], [0.71, 0.921, 19.735], [3.753, 8.674, 16.788], [4.341, 9.586, 19.66]]}, "structure_after_r2SCAN": {"cell_angstrom": [10.5, 10.5, 30.0], "elements": "Si Si O O O O Si Si O Si Si Si O O Si O O O O O Si Si Si O Si Si O O Si Si O Si O O O O O Si Si O O O O O O O O O O O Si O Si O O O Si O O O Si O O O O O O O O Si Si O O O O O Hf Hf Hf O O O Hf O O O O O Hf O Hf O Hf O O O O Hf O O Hf O Hf Hf Hf O O Hf Hf O Hf O O O O O Hf O O O O O Hf Hf Hf O Hf O Hf O O O O O O Hf O O O O O Hf O Hf O O Po Po Po O La Po O O La O O O O Po O O O O Po O O", "tags": "11101110100010000010101010011111000100001110011001001010010111100110010111211111121212222121212112221222111211222212111221212112221111222222112111111111111111111111111", "positions_angstrom": [[5.541, 2.147, 11.379], [8.614, 0.674, 9.401], [1.972, 5.752, 9.793], [2.651, 1.291, 7.426], [5.201, 3.095, 12.636], [2.316, 9.635, 14.009], [3.262, 0.051, 10.36], [8.625, 1.405, 6.317], [4.892, 1.847, 18.572], [2.862, 2.906, 7.357], [1.826, 6.92, 8.71], [10.411, 3.842, 6.267], [7.742, 1.382, 15.92], [6.499, 3.457, 7.59], [7.624, 4.631, 7.634], [4.256, 3.054, 6.435], [7.015, 5.874, 6.81], [8.949, 10.359, 5.894], [4.239, 1.27, 10.814], [7.37, 8.236, 5.769], [2.132, 8.868, 12.625], [3.783, 0.12, 7.464], [2.138, 4.152, 10.036], [3.461, 9.398, 6.433], [6.93, 6.925, 11.64], [7.291, 8.768, 8.975], [8.755, 1.414, 7.96], [6.669, 1.15, 11.897], [9.855, 3.051, 11.184], [7.253, 4.304, 10.532], [1.677, 0.356, 10.163], [1.308, 6.617, 14.235], [2.096, 7.242, 5.564], [6.136, 8.044, 8.085], [7.091, 1.838, 5.831], [9.126, 9.67, 15.503], [9.135, 4.276, 7.18], [0.604, 6.722, 6.051], [6.324, 7.329, 6.621], [3.176, 3.6, 8.815], [2.086, 6.621, 15.645], [6.34, 5.482, 11.165], [6.244, 3.072, 10.241], [7.843, 4.937, 9.198], [9.776, 2.42, 5.685], [5.708, 7.556, 12.458], [9.695, 10.003, 9.797], [1.421, 3.504, 6.85], [3.222, 7.095, 7.886], [9.077, 1.79, 10.481], [3.409, 7.758, 6.408], [8.639, 8.682, 8.016], [5.908, 4.877, 15.876], [4.869, 7.239, 5.9], [1.312, 8.32, 9.399], [10.0, 7.893, 5.786], [8.78, 8.806, 6.367], [3.303, 9.378, 11.536], [7.026, 10.352, 9.223], [8.594, 4.058, 11.388], [10.465, 3.937, 14.019], [0.519, 3.206, 15.349], [0.622, 3.499, 10.21], [5.224, 0.85, 7.239], [3.758, 9.966, 8.925], [10.388, 2.918, 12.724], [2.927, 3.921, 11.404], [0.204, 5.249, 5.43], [0.657, 6.54, 7.668], [0.669, 9.548, 10.267], [5.748, 2.313, 6.718], [8.251, 6.666, 12.528], [6.399, 4.132, 18.636], [3.672, 2.93, 20.432], [8.064, 2.418, 24.441], [7.6, 9.476, 13.24], [7.108, 6.153, 18.726], [6.526, 2.173, 17.464], [0.117, 7.083, 19.422], [1.072, 5.801, 20.723], [9.897, 8.735, 20.051], [2.814, 5.923, 24.435], [5.679, 8.978, 17.731], [10.505, 2.421, 24.384], [4.454, 5.436, 16.247], [8.066, 5.917, 24.436], [2.807, 9.422, 24.439], [10.459, 7.674, 22.428], [9.21, 7.67, 24.014], [6.572, 2.446, 20.788], [6.623, 9.418, 22.914], [0.965, 2.694, 20.708], [9.211, 0.667, 24.016], [5.082, 7.043, 18.364], [7.736, 4.165, 22.625], [3.191, 3.82, 14.272], [6.793, 9.779, 20.848], [3.957, 0.67, 24.014], [5.209, 0.668, 22.43], [7.738, 0.666, 22.628], [3.392, 7.966, 20.446], [5.21, 7.668, 22.427], [3.957, 7.671, 24.011], [3.96, 4.17, 24.016], [7.13, 10.117, 15.113], [10.158, 7.403, 17.44], [9.296, 1.109, 20.022], [1.374, 5.923, 22.908], [5.389, 0.741, 20.17], [0.825, 2.298, 18.141], [6.624, 5.917, 22.913], [7.737, 7.67, 22.626], [5.209, 4.169, 22.431], [10.461, 0.67, 22.428], [2.03, 9.271, 20.846], [10.506, 5.922, 24.381], [2.294, 4.308, 20.053], [8.55, 2.729, 17.948], [3.786, 5.648, 20.439], [2.487, 7.674, 22.62], [2.489, 0.673, 22.623], [6.667, 8.454, 16.041], [6.623, 2.416, 22.914], [8.3, 9.784, 19.596], [1.371, 9.423, 22.909], [6.823, 0.281, 18.545], [3.293, 6.642, 17.313], [10.501, 9.423, 24.384], [1.374, 2.422, 22.911], [2.812, 2.422, 24.44], [2.562, 0.933, 16.192], [7.421, 8.18, 18.638], [2.459, 4.825, 18.128], [5.686, 3.28, 16.026], [5.248, 9.418, 24.382], [9.211, 4.167, 24.012], [5.254, 2.418, 24.388], [5.256, 5.922, 24.387], [8.059, 9.419, 24.447], [2.488, 4.172, 22.625], [2.173, 7.485, 18.87], [5.284, 4.129, 20.338], [10.46, 4.168, 22.426], [3.713, 10.137, 15.432], [5.453, 0.228, 16.416], [5.196, 10.237, 13.946], [4.105, 4.744, 12.862], [9.786, 1.722, 16.673], [0.253, 8.851, 16.228], [10.093, 10.365, 17.882], [8.975, 3.572, 20.344], [5.954, 9.693, 12.159], [9.062, 5.722, 19.286], [10.433, 7.455, 14.551], [2.857, 3.158, 16.423], [9.006, 4.58, 14.422], [2.215, 7.277, 13.011], [7.153, 5.603, 16.667], [6.287, 5.333, 14.328], [8.123, 6.403, 14.559], [0.911, 5.192, 13.592], [6.635, 5.707, 20.681], [7.348, 7.956, 10.392], [0.726, 9.12, 11.834], [0.771, 0.856, 19.662], [3.792, 8.604, 16.702], [4.479, 9.474, 19.566]]}, "run_times": ["melt and quench of 2 cells with the learned potential PET-MAD, 64 runs (167 atoms): 2,121 to 5,614 s each on 4 vCPUs (AMD EPYC, Intel Xeon).", "r²SCAN relaxation, 128 runs (167 atoms): 525 to 2,650 s each on 16 vCPUs (AMD EPYC, Intel Xeon).", "HSE06 single point, 4 runs (167 atoms): 605 to 1,013 s each on 16 vCPUs (AMD EPYC)."]}